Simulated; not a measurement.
{"formula": "SrIn2As2", "space_group": "P2/m", "property": "relaxed structure and formation energy", "method": {"name": "r²SCAN+rVV10", "program": "dft"}, "notes": ["A learned potential took the relaxation's first steps, and DFT finished it. No distortion of lower symmetry was looked for, except any that an order of spins or orbitals brings, so the crystal may be unstable against one.", "The hull is built from a list of measured and predicted phases of these elements, in the same method. Most of those were relaxed by a learned potential and then loosely by DFT, which in a few left the potential's cell as it was.", "A label such as Sr1 counts that element's sites, in the structure's order.", "The formation energy is relative to fcc Sr (ferromagnetic in r²SCAN+rVV10, unlike the real metal; the moments lower that metal by about 8 meV per Sr atom), fcc In and grey As."], "caution": "Some of these results are doubtful; see the notes after them.", "values": {"formation_energy_eV_per_atom": -0.784, "energy_above_hull_meV_per_atom": 13, "cohesive_energy_eV_per_atom": 3.46, "band_gap_eV": 0.67, "gap_is_direct": true, "least_direct_gap_eV": 0.67, "density_g_per_cm3": 5.57, "volume_Å3_per_atom": 27.84, "magnetic_order": "none", "dimensions_of_bonding": 3, "is_polar": false, "nearest_neighbours_Å": {"In–As": 2.68, "Sr–As": 3.09}, "neighbours": {"Sr1 and Sr2": "6 As at 3.09 to 3.19 Å [SrAs₆ octahedron, angles 84 to 96°]", "Sr3": "6 As at 3.17 to 3.27 Å [SrAs₆ octahedron, angles 78 to 107°]", "In1, In2, In3 and In4": "3 As at 2.68 to 2.73 Å and 1 In at 2.74 to 2.81 Å [InAs₃, with angles of 97 to 113°]", "As1 and As4": "3 In at 2.72 to 2.73 Å and 3 Sr at 3.16 to 3.27 Å", "As2 and As3": "3 In at 2.68 to 2.70 Å and 3 Sr at 3.09 to 3.26 Å"}, "shortest_distances_of_other_pairs_Å": {"Sr–In": 3.76}, "lowest_mixture_of_other_formulas": [{"formula": "Sr3In2As4", "space_group": "Pnnm", "share_of_atoms": 0.6, "formation_energy_eV_per_atom": -1.067, "structure_is_by_analogy": true}, {"formula": "InAs", "space_group": "F-43m", "share_of_atoms": 0.267, "formation_energy_eV_per_atom": -0.36, "structure_is_from": "the Materials Project"}, {"formula": "In", "share_of_atoms": 0.133}], "energy_above_that_mixture_meV_per_atom": -48}, "structure": {"cell": {"a": 10.087, "b": 4.235, "c": 13.097, "beta": 95.66}, "sites": [["Sr", "1a", 0, 0, 0], ["Sr", "1g", 0.5, 0, 0.5], ["Sr", "2n", 0.1917, 0.5, 0.2815], ["In", "2m", 0.1173, 0, 0.5669], ["In", "2m", 0.3911, 0, 0.0591], ["In", "2n", 0.1951, 0.5, 0.8311], ["In", "2n", 0.4115, 0.5, 0.7202], ["As", "2m", 0.0426, 0, 0.7618], ["As", "2m", 0.4226, 0, 0.2656], ["As", "2n", 0.224, 0.5, 0.0366], ["As", "2n", 0.2747, 0.5, 0.5293]], "relaxed_in": "r²SCAN+rVV10", "before_relaxation": {"source": "a guess, made by putting other elements into another crystal's structure, and relaxing or resizing it with learned potentials", "space_group": "P2/m", "cell": {"a": 10.124, "b": 4.268, "c": 13.169, "beta": 95.51}, "sites": [["Sr", "1a", 0, 0, 0], ["Sr", "1g", 0.5, 0, 0.5], ["Sr", "2n", 0.1934, 0.5, 0.2809], ["In", "2m", 0.1171, 0, 0.566], ["In", "2m", 0.3899, 0, 0.0584], ["In", "2n", 0.1923, 0.5, 0.8289], ["In", "2n", 0.4103, 0.5, 0.7195], ["As", "2m", 0.0406, 0, 0.7614], ["As", "2m", 0.4243, 0, 0.2647], ["As", "2n", 0.2235, 0.5, 0.0351], ["As", "2n", 0.2748, 0.5, 0.5289]]}}, "notes_on_the_results": {"notes": ["With a gap as narrow as this crystal's, r²SCAN+rVV10 can put the wrong valley lowest, as it does in Ge.", "Through their 6 As, Sr1 and Sr2 each share edges with 6 Sr and 6 In, and corners with 6 In. Through its 6 As, Sr3 shares edges with 6 Sr and 4 In, and corners with 10 In. Through its 3 As, In1 shares an edge with 1 Sr, and corners with 7 Sr and 6 In (In–As–In 95 to 102°). Through their 3 As, In2 to In4 each share edges with 3 Sr, and corners with 3 Sr and 6 In (In–As–In 95 to 104°).", "The crystal lies 13 meV per atom above another structure of this formula, one from the Materials Project in space group P6_3/mmc. That structure has a formation energy of −0.797 eV per atom and 28.1 Å³ per atom, and is listed with 10 atoms in its primitive cell. On its own mesh of k-points, that structure's gap is 0.1 eV in r²SCAN+rVV10 (a full calculation, which looks between those k-points, may find it up to 1 eV narrower, or closed).", "The relaxed crystal is itself among the listed phases, one built by analogy with a form of SrGa₂As₂.", "No moments survive from a start with parallel spins.", "The band gap is direct, at the zone-boundary point k = (0.5, 0, −0.5). Here k is in the reciprocal axes of the conventional cell.", "At its size, the gap in r²SCAN+rVV10 is typically 20 to 40% too narrow, by our tests, and can be under half the real one."], "on_the_method": {"known_error": "On compounds with a large volume per atom in our tests, it missed measured formation enthalpies by 0.06 eV per atom and volumes by 1.7% on average. Its competing phases and elements may have used any of our builds. Put on one zero, their energies agreed within 0.13 meV per atom in nine of ten, but about one magnetic run in fifty ended in another state."}}, "run_times": {"relaxation_and_ground_state": ["The learned potential PET-MAD, first guess at the structure, which DFT may not use (20 atoms): 10 s on 4 vCPUs (AMD EPYC).", "r²SCAN+rVV10 single point, 2 runs (20 atoms): 12 s (20 k-points, spin-polarised) and 14 s (72 k-points) on 16 vCPUs (AMD EPYC).", "r²SCAN+rVV10 relaxation (20 atoms, 20 k-points, 5 steps): 15 s on 16 vCPUs (AMD EPYC).", "r²SCAN+rVV10 single point with band energies, 2 runs (20 atoms, 20 k-points): 16 s (bands at 28 k-points) and 22 s (bands at 56 k-points) on 16 vCPUs (AMD EPYC).", "Together these used 22 vCPU-minutes."]}}